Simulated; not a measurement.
{"formula": "LaPd3O4", "space_group": "Pm-3n", "property": "Bader charges", "method": {"name": "r²SCAN, with Bader's analysis of the density", "program": "our DFT code", "known_error": "In our tests on over 100 crystals, our DFT code's and VASP's mean charges of an element differed by 0.01 e in the median, and by about 0.3 e at most, in perchlorates, where our DFT code's match a calculation with all the electrons."}, "notes": ["A Bader charge is not an oxidation state: in a salt it's usually smaller, and in an alloy it also counts how the atoms share the space.", "Our own script averages the atoms' charges, and gives any maximum of the density on a bond between two like atoms of a non-metal or metalloid to those atoms.", "Electrons between the atoms, as in an electride, count as an atom's unless the density has a maximum there."], "structure": {"cell": {"a": 5.914}, "sites": [["La", "2a", 0, 0, 0], ["Pd", "6c", 0.25, 0, 0.5], ["O", "8e", 0.25, 0.25, 0.25]], "relaxed_in": "r²SCAN", "starting_structure": "a calculated one from the Alexandria database"}, "values": {"mean_charges_e": {"La": 2.11, "Pd": 0.69, "O": -1.05}, "mean_basin_volumes_Å3": {"La": 16.8, "Pd": 15.3, "O": 10.2}}, "ground_state": {"method": "r²SCAN", "program": "our DFT code", "energy_above_hull_meV_per_atom": 31, "magnetic_order": "none"}, "run_times": {"this_property": ["Our DFT code, r²SCAN single point with Bader charges (16 atoms, 500 k-points): 17 s on 4 vCPUs (AMD EPYC)."]}}